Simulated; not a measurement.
{"formula": "Tl2CrCl5", "space_group": "P4/mmm", "property": "electric field gradients and quadrupole couplings", "method": {"name": "r²SCAN+U+rVV10 (U = 1 eV on Cr)", "program": "dft", "known_error": "In our tests on 74 crystals, none a known magnet or with a U, 83 quadrupole couplings lay typically 10% from the measured ones, but small ones can be far off, and in four salts with nearly degenerate d orbitals Fe's Mössbauer splittings were mostly 1.6 to 3 times too large."}, "notes": ["The gradients are for atoms at rest. Vzz is the tensor's principal value of largest size. A coupling is the size of eQVzz/h, for the isotope's tabulated quadrupole moment Q (Stone, IAEA, INDC(NDS)-0833, 2021). A site's number counts its element's sites in the structure's order.", "Spin–orbit coupling is left out, which can move the gradients at and beside Tl. In our tests it moved some heavy elements' by next to nothing, and Bi's in Bi₂Se₃ by over half.", "We haven't compared a gradient at Tl with measurement, so the known error doesn't cover it.", "The gradients are those of the magnetic state, whose order, uneven filling of the orbitals or slight distortion can give a site a gradient or an asymmetry that the structure's symmetry forbids. Where it makes a site's atoms differ, the largest is given. An NQR line leaves out the hyperfine field of that order, which would split it.", "The remaining notes are on the crystal's structure and ground state.", "In our tests on five chlorides and bromides, the gap in r²SCAN with a U was up to 1.5 eV too narrow.", "r²SCAN+U+rVV10 can choose the wrong magnetic order, or give one to a crystal that really has none."], "caution": "Some of these results are doubtful; see the notes after them.", "values": {"sites": {"Tl": {"Vzz_1e21_V_per_m2": 4.8, "asymmetry": 0.89}, "Cr": {"Vzz_1e21_V_per_m2": 5.8, "asymmetry": 0.0, "isotope": "53Cr", "quadrupole_coupling_size_MHz": 21.0, "highest_NQR_line_MHz": 10.5}, "Cl1": {"Vzz_1e21_V_per_m2": 17.0, "asymmetry": 0.0, "Vzz_axis": "along c (towards a neighbouring Cr)", "isotope": "35Cl", "quadrupole_coupling_size_MHz": 33.5, "highest_NQR_line_MHz": 16.8}, "Cl2": {"Vzz_1e21_V_per_m2": 10.2, "asymmetry": 0.25, "Vzz_axis": "at right angles to c (towards a neighbouring Cr)", "isotope": "35Cl", "quadrupole_coupling_size_MHz": 20.1, "highest_NQR_line_MHz": 10.1}}}, "structure": {"cell": {"a": 6.885, "c": 4.688}, "sites": [["Tl", "2e", 0, 0.5, 0.5], ["Cr", "1a", 0, 0, 0], ["Cl", "1b", 0, 0, 0.5], ["Cl", "4j", 0.2405, 0.2405, 0]], "relaxed_in": "r²SCAN+U+rVV10 (U = 1 eV on Cr)", "starting_structure": "a calculated one, made by putting other elements into a structure from the Materials Project or the Crystallography Open Database and relaxing it with the learned potential PET-OMat"}, "ground_state": {"method": "r²SCAN+U+rVV10", "program": "dft", "energy_above_hull_meV_per_atom": 53, "magnetic_order": "antiferromagnetic"}, "notes_on_the_results": {"notes": ["By Löwdin's projections, Cl1's p orbital along the axis of Vzz holds 1.65 electrons, and the two across it 1.89 each on average; Cl2's p orbital along the axis of Vzz holds 1.71 electrons, and the two across it 1.86 each on average. These counts move charge from anions to cations, so they compare only between sites with like neighbours, and to about 0.03 electron. In our tests such counts followed large changes of a gradient, but not always those of about 10%.", "Where the asymmetry is near 1, Vzz's sign and axis say little."]}, "run_times": {"this_property": ["r²SCAN+U+rVV10 single point with electric field gradients (16 atoms, 96 k-points, spin-polarised): 12 s on 16 vCPUs (AMD EPYC).", "r²SCAN+U+rVV10 single point (16 atoms, 96 k-points, spin-polarised): 17 s on 16 vCPUs (AMD EPYC).", "Together these used 7.7 vCPU-minutes."]}}